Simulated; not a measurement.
{"formula": "PbReO4F", "space_group": "C2/m", "property": "refractive index and optical absorption", "method": {"name": "r²SCAN+rVV10 by independent particles, moved to HSE06's gap, without excitons, local fields, phonons or spin–orbit coupling", "program": "dft", "known_error": "In our tests on 54 crystals with direct gaps over 1.2 eV, it missed the refractive index measured below the gap by 3% on average, while Abbe numbers were about a quarter too high, and absorption near the edge was often only half the measured."}, "notes": ["Local fields would lower the index and the absorption most for light polarised perpendicular to its layers. In our tests on four layered semiconductors, that index less the one within the layers was 0.2 to 0.6 too high, so a large birefringence may be half the real one, and a small one many times too small or of the wrong sign. If p, d or f levels of Pb and Re form a band edge, spin–orbit coupling mixes them, which can brighten a weak or forbidden transition, though not one that parity forbids, and can shrink the spread between polarisations.", "The onsets share the error of HSE06's gap. In our tests on 35 oxides of early transition metals to which it gave over 4 eV, HSE06's gap was always wider than the measured one, mostly an edge of absorption, by 1.0 eV on average.", "In our tests on five halides of Tl or Pb, HSE06's gap with the coupling was 0.4 to 1.0 eV narrower than the measured one.", "Coordinates of k are in the reciprocal axes of the conventional cell.", "The remaining notes are on the crystal's structure and ground state.", "The gap in r²SCAN+rVV10 is typically 20 to 30% too narrow, by our tests.", "With spin–orbit coupling a gap in r²SCAN+rVV10 is usually too narrow, so it needn't be nearer the real one than the gap without."], "caution": "Some of these results are doubtful; see the notes after them.", "values": {"refractive_index_at_long_wavelengths": 1.88, "electronic_permittivity": 3.55, "refractive_index_at_589_nm": 1.94, "refractive_index_at_589_nm_by_polarisation": {"along b": 1.92, "along a": 1.94, "perpendicular to the ab plane": 1.95}, "birefringence_at_long_wavelengths": 0.027, "birefringence_at_589_nm": 0.03, "abbe_number": 24, "onset_of_direct_absorption_at_1_per_μm_eV": 4.49, "onset_above_band_gap_eV": 0.21, "onset_of_direct_absorption_at_10_per_μm_eV": 4.62, "direct_absorption_at_589_nm_per_μm": 0, "efficiency_of_an_ideal_solar_cell_0.5_μm_thick_by_direct_absorption_percent": 0.0}, "structure": {"cell": {"a": 9.666, "b": 7.869, "c": 7.353, "beta": 104.49}, "sites": [["Pb", "4i", 0.1902, 0, 0.1286], ["Re", "4i", 0.344, 0, 0.7171], ["O", "4i", 0.2303, 0, 0.4953], ["O", "4i", 0.4827, 0, 0.3007], ["O", "8j", 0.1824, 0.3223, 0.1549], ["F", "4i", 0.0338, 0, 0.8313]], "relaxed_in": "r²SCAN+rVV10", "starting_structure": "a calculated one from the Alexandria database"}, "ground_state": {"method": "r²SCAN+rVV10", "program": "dft", "energy_above_hull_meV_per_atom": 66, "magnetic_order": "none"}, "notes_on_the_results": {"notes": ["Every transition is moved up by 0.83 eV, which makes the least direct gap 4.49 eV, as in HSE06. The band gap in HSE06 is 4.28 eV, and without phonons nothing is absorbed between the two.", "The transition across r²SCAN+rVV10's least direct gap, at a point near k = (0.65, 0, 0.3), is weak: its Kane energy 2|p|²/m is 0.93 eV, as a mean over polarisations. The first transition at that point whose mean Kane energy is 1 eV or more lies 1.46 eV higher.", "Some polarisation reaches 1 per μm at 4.49 eV, and at 4.60 eV all of them do, a spread of 0.11 eV. The first polarisation lies at 25° from c and the last at 44° from a, 85° apart.", "Up to 11 eV, the mean ε₂, smoothed by 0.1 eV, has peaks of 2.0 at 4.9 eV, 6.4 at 6.1 eV, 4.7 at 8.3 eV and 4.5 at 9.7 eV.", "Spin–orbit coupling, which is left out, narrows the least direct gap by 0.12 eV, and may move the onsets by as much."]}, "run_times": {"this_property": ["HSE06 single point with band energies (14 atoms, 18 k-points, bands at 6 k-points): 14 s on 16 vCPUs (AMD EPYC).", "r²SCAN+rVV10 single point with independent-particle optics (14 atoms, 60 k-points, 30-point k-mesh for the optics, 123 bands, k·p interpolation between the k-points): 55 s on 4 vCPUs (AMD EPYC).", "r²SCAN+rVV10 single point with independent-particle optics (14 atoms, 60 k-points, 1 k-point for the optics, 39 empty bands): 27 s on 4 vCPUs (AMD EPYC).", "Together these used 9.2 vCPU-minutes."]}}